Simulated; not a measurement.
{"formula": "In2CrSnBr6", "space_group": "P-1", "property": "Mössbauer parameters", "of": {"nucleus": "119Sn"}, "method": {"name": "r²SCAN+rVV10", "program": "dft", "known_error": "In our tests its isomer shifts missed 27 measured ones by 0.12 mm/s on average, and its splittings were typically a quarter off, and too large for tin(II)."}, "notes": ["The parameters are for atoms at rest. Velocities are for the γ ray of 23.87 keV. They are calculated without the U, on the structure and in the magnetic order that r²SCAN+U+rVV10 gave. The splitting has the sign of eQVzz, for the excited level's tabulated quadrupole moment Q of −132 mb (Stone, IAEA, INDC(NDS)-0833, 2021).", "The hyperfine field rests on the calculated magnetic order, leaves out its orbital and dipolar parts, and isn't given as a value. At Sb in Pd₂MnSb it was 15% too large (Phys. Rev. C 13, OSTI 7362589).", "The isomer shift is against CaSnO₃ or SnO₂, from the density at the nucleus by a straight line that is fitted to the measured shifts of 27 sites. How well it ranks similar crystals hasn't been tested.", "Spin–orbit coupling is left out, which can move the gradients at and beside In and Sn. In our tests it moved some heavy elements' by next to nothing, and Bi's in Bi₂Se₃ by over half.", "The gradients are those of the magnetic state, whose order, uneven filling of the orbitals or slight distortion can give a site a gradient or an asymmetry that the structure's symmetry forbids.", "Where the asymmetry is near 1, the signs and Vzz's axis say little.", "The remaining notes are on the crystal's structure and ground state.", "In our tests on five chlorides and bromides, the gap in r²SCAN with a U was up to 1.5 eV too narrow.", "r²SCAN+U+rVV10 can choose the wrong magnetic order, or give one to a crystal that really has none.", "With a U, an order of the d orbitals can distort a crystal far more than it really does."], "caution": "The crystal's structure or ground state is in some doubt; see the notes after the results.", "values": {"sites": {"Sn": {"isomer_shift_mm_per_s": 3.84, "quadrupole_splitting_mm_per_s": 0.91, "Vzz_1e21_V_per_m2": -9.92, "asymmetry": 0.83, "Vzz_axis": "at 45° to its shortest bond (to Br)", "contact_hyperfine_field_T": null}}}, "structure": {"cell": {"a": 7.195, "b": 7.682, "c": 12.603, "alpha": 98.8, "beta": 95.37, "gamma": 113.04}, "sites": [["In", "2i", 0.0964, 0.2817, 0.4113], ["In", "2i", 0.3735, 0.7812, 0.142], ["Cr", "1a", 0, 0, 0], ["Cr", "1f", 0.5, 0, 0.5], ["Sn", "2i", 0.3323, 0.5229, 0.7836], ["Br", "2i", 0.0663, 0.6539, 0.3223], ["Br", "2i", 0.2128, 0.0931, 0.1853], ["Br", "2i", 0.213, 0.3355, 0.9676], ["Br", "2i", 0.2574, 0.8225, 0.8876], ["Br", "2i", 0.2963, 0.1232, 0.6162], ["Br", "2i", 0.394, 0.6966, 0.579]], "relaxed_in": "r²SCAN+U+rVV10 (U = 1 eV on Cr)", "starting_structure": "a calculated one from the Alexandria database"}, "ground_state": {"method": "r²SCAN+U+rVV10", "program": "dft", "energy_above_hull_meV_per_atom": 52, "magnetic_order": "ferrimagnetic", "kind_of_order_is_decided_in_this_method": false}, "notes_on_the_results": {"notes": ["At Sn the calculation gives a contact hyperfine field of size 1.1 T.", "By Löwdin's projections, Sn's valence shell holds 1.89 s and 1.50 p electrons, of which the p orbital along the axis of Vzz holds 0.57 electrons, and the two across it 0.47 each on average. These counts move charge from anions to cations, so they compare only between sites with like neighbours, and to about 0.03 electron. In our tests an imbalance of under 0.2 electron followed the gradient poorly. In a few test crystals an s electron was worth about +3.6 mm/s of shift, and a p electron −0.4.", "The remaining notes are on the crystal's structure and ground state.", "The crystal's relaxation began in space group R-3 with 10 atoms in the primitive cell, and didn't keep that symmetry.", "The magnetic order is undecided, since a start with parallel spins from this structure ends lower. Its opposed Cr moments are equal, as in an antiferromagnet, and it counts as ferrimagnetic only because no symmetry relates their sites.", "Against the structure on which the magnetic orders were first compared, the lowest one's relaxation strains the crystal by up to 10.6% and shifts atoms by up to 1.16 Å.", "Relaxed from the crystal's structure, a start with parallel spins ends as low or lower, so the magnetic order is in doubt.", "The electrons with a U may settle in several states, and this is the lowest that a search found in this cell."]}, "run_times": {"this_property": ["r²SCAN+rVV10 single point, 3 runs (20 atoms, spin-polarised): from 47 s (18 k-points) to 1.9 min (80 k-points) on 16 vCPUs (Intel Xeon), summing to 4.3 min.", "r²SCAN+rVV10 single point with electric field gradients (20 atoms, 80 k-points, spin-polarised): 85 s on 16 vCPUs (Intel Xeon).", "Together these used 92 vCPU-minutes."]}}